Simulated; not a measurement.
{"formula": "C8H4BrN2OTl", "space_group": "P2_1/c", "property": "relaxed structure and formation energy", "method": {"name": "r²SCAN+rVV10", "program": "our DFT code", "known_error": "On molecular and organic crystals with hydrogen in our tests, none with a Hubbard U, it put 14 formation energies 0.1 eV per atom below their measured enthalpies, and made volumes 5% too small, on average. Its competing phases and elements may have used any of our builds. Put on one zero, their energies agreed within 0.13 meV per atom in nine of ten, but about one magnetic run in fifty ended in another state."}, "notes": ["The values with spin–orbit coupling rest on a further run, with no atom moved. All the others leave it out. In our tests on six compounds, our DFT code and VASP differed by 0.01 eV per atom on average in the coupling's effect on the formation energy.", "The hull is built from a list of measured and predicted phases of these elements, in the same method. Most of those were relaxed by a learned potential and then loosely by DFT, which in a few left the potential's cell as it was.", "Without spin–orbit coupling, which lowers free atoms of Tl, Pb, Bi and Po, the cohesive energy is too high.", "The formation energy leaves out zero-point energy, which matters with so much hydrogen.", "An organic compound can lie far above the hull and still keep, since its bonds change only over high barriers.", "The groups are judged by their atoms' distances, and leave out bonds to metals.", "A label such as C1 counts that element's sites, in the structure's order.", "The formation energy is relative to hcp Tl, graphite, O₂ molecules, N₂ molecules, H₂ molecules and solid Br₂.", "Our list of phases has no other structure of this formula, so none was compared.", "The gap in r²SCAN+rVV10 is typically 20 to 30% too narrow, by our tests."], "structure": {"cell": {"a": 13.035, "b": 3.978, "c": 20.988, "beta": 126.64}, "sites": [["Tl", "4e", 0.1558, 0.2038, 0.1061], ["C", "4e", 0.149, 0.0195, 0.8176], ["C", "4e", 0.1638, 0.1951, 0.4286], ["C", "4e", 0.2052, 0.5941, 0.2826], ["C", "4e", 0.2208, 0.1942, 0.8898], ["C", "4e", 0.2326, 0.5231, 0.9957], ["C", "4e", 0.3345, 0.967, 0.8203], ["C", "4e", 0.3504, 0.2529, 0.9259], ["C", "4e", 0.4079, 0.1402, 0.8916], ["O", "4e", 0.0133, 0.2167, 0.4488], ["N", "4e", 0.0532, 0.1878, 0.9067], ["N", "4e", 0.2823, 0.7003, 0.0504], ["H", "4e", 0.0488, 0.531, 0.2895], ["H", "4e", 0.1484, 0.7334, 0.2273], ["H", "4e", 0.4074, 0.1154, 0.4823], ["H", "4e", 0.5083, 0.1846, 0.9196], ["Br", "4e", 0.4147, 0.6962, 0.2749]], "relaxed_in": "r²SCAN+rVV10", "before_relaxation": {"source": "a measured one from the Crystallography Open Database", "space_group": "P2_1/c", "cell": {"a": 13.111, "b": 4.058, "c": 21.151, "beta": 126.14}, "sites": [["Tl", "4e", 0.1472, 0.2062, 0.1026], ["C", "4e", 0.1492, 0.0146, 0.818], ["C", "4e", 0.1637, 0.2016, 0.4277], ["C", "4e", 0.2043, 0.5957, 0.2828], ["C", "4e", 0.2205, 0.1891, 0.8889], ["C", "4e", 0.2327, 0.5166, 0.995], ["C", "4e", 0.331, 0.9672, 0.8182], ["C", "4e", 0.3479, 0.249, 0.9232], ["C", "4e", 0.404, 0.1386, 0.8879], ["O", "4e", 0.0151, 0.2137, 0.4496], ["N", "4e", 0.0542, 0.185, 0.9065], ["N", "4e", 0.2852, 0.6908, 0.0484], ["H", "4e", 0.0623, 0.528, 0.294], ["H", "4e", 0.1558, 0.7135, 0.2348], ["H", "4e", 0.3972, 0.1337, 0.4713], ["H", "4e", 0.4907, 0.1806, 0.9113], ["Br", "4e", 0.4089, 0.69, 0.2714]]}}, "values": {"formation_energy_eV_per_atom": 0.069, "energy_above_hull_meV_per_atom": 451, "cohesive_energy_eV_per_atom": 5.07, "band_gap_eV": 2.24, "gap_is_direct": false, "least_direct_gap_eV": 2.28, "density_g_per_cm3": 3.26, "volume_Å3_per_atom": 12.84, "magnetic_order": "none", "formation_energy_with_spin_orbit_eV_per_atom": 0.079, "band_gap_with_spin_orbit_eV": 2.22, "least_direct_gap_with_spin_orbit_eV": 2.27, "covalent_groups_of_non_metals_per_formula_unit": {"C8H4BrN2O": 1}, "dimensions_of_bonding": 1, "is_polar": false, "nearest_neighbours_Å": {"C–H": 1.08, "C–N": 1.16, "O–N": 1.32, "C–C": 1.39, "C–Br": 1.9, "Tl–O": 2.63}, "neighbours": {"Tl": "3 O (1 at 2.63, 1 at 2.67 and 1 at 2.71 Å) and 1 N at 3.01 Å [TlO₃N, all to one side, with angles of 26 to 96°; 2 more N at 3.21 to 3.22 Å]", "C1, C3, C7 and C8": "1 H at 1.08 Å and 2 C at 1.39 to 1.40 Å (C–C–C 119 to 121°)", "C2": "1 N at 1.31 Å and 2 C at 1.43 and 1.46 Å", "C4": "3 C (2 at 1.40 and 1 at 1.46 Å)", "C5": "1 N at 1.16 Å and 1 C at 1.43 Å (N–C–C 176°)", "C6": "2 C at 1.39 Å (121° apart) and 1 Br at 1.90 Å", "O": "1 N at 1.32 Å and 3 Tl (1 at 2.63, 1 at 2.67 and 1 at 2.71 Å)", "N1": "1 C at 1.31 Å, 1 O at 1.32 Å (C–N–O 117°) and 1 Tl at 3.01 Å", "N2": "1 C at 1.16 Å", "H1, H2, H3 and H4": "1 C at 1.08 Å", "Br": "1 C at 1.90 Å"}, "shortest_distances_of_other_pairs_Å": {"Tl–C": 3.28, "Tl–Tl": 3.98}, "lowest_mixture_of_other_formulas": [{"formula": "C", "share_of_atoms": 0.412}, {"formula": "NH4CH2O2N", "space_group": "Ibam", "share_of_atoms": 0.324, "formation_energy_eV_per_atom": -0.731, "structure_is_from": "the Materials Project"}, {"formula": "C3H6N6", "space_group": "P2_1/c", "share_of_atoms": 0.147, "formation_energy_eV_per_atom": -0.23}, {"formula": "TlBr", "space_group": "Pm-3m", "share_of_atoms": 0.118, "formation_energy_eV_per_atom": -0.954, "structure_is_from": "the Materials Project"}], "energy_above_that_mixture_meV_per_atom": 451}, "measured": ["Measured at 100 K: a = 13.111 Å, b = 4.058 Å, c = 21.151 Å and β = 126.14° (Inorganic Chemistry, 2005; COD 4309931). The relaxed volume is 3.9% smaller. In the measured cell, the relaxed fractional coordinates put every atom but H within 0.10 Å of its measured place, and every H within 0.21 Å. A measured place of H is often rough, above all where it was found with X-rays, which hardly see H and put it too near the atom that it is bonded to."], "notes_on_the_results": {"notes": ["DFT reaches this structure both by itself and after a learned potential has taken the relaxation's first steps. No distortion of lower symmetry was looked for, except any that an order of spins or orbitals brings, so the crystal may be unstable against one.", "Through its 3 O, Tl shares edges with 2 Tl, and corners with 2 Tl (Tl–O–Tl 96°). That count leaves out C, N and Br.", "The strongest bonds, judged by their lengths, form chains, and the shortest contact between those is H–H at 2.25 Å. Between atoms other than H it is C–N at 3.45 Å.", "No moments survive from a start with parallel spins.", "The band gap is indirect, from a point near k = (0, 0.25, 0) to the zone-boundary point k = (0, 0, 0.5). The least direct gap lies at a point near k = (0.11, 0, −0.44). Here k is in the reciprocal axes of the conventional cell."]}, "run_times": {"relaxation_and_ground_state": ["The learned potential PET-MAD, first guess at the structure, which DFT may not use (68 atoms): 34 s on 4 vCPUs (AMD EPYC).", "Our DFT code, r²SCAN+rVV10 single point, 3 runs (68 atoms): from 8 s (8 k-points) to 21 s (12 k-points, spin-polarised) on 16 vCPUs (AMD EPYC), summing to 46 s.", "Our DFT code, r²SCAN+rVV10 relaxation, 4 runs (68 atoms): from 22 s (8 k-points, 10 steps) to 45 s (12 k-points, 14 steps) on 16 vCPUs (AMD EPYC), summing to 2.0 min.", "Our DFT code, r²SCAN+rVV10 single point with band energies, 2 runs (68 atoms, 12 k-points): 25 s (bands at 32 k-points) and 29 s (bands at 38 k-points) on 16 vCPUs (AMD EPYC).", "Our DFT code, r²SCAN+rVV10+SOC single point with band energies (68 atoms, 8 k-points, bands at 15 k-points): 39 s on 16 vCPUs (AMD EPYC).", "Together these used 71 vCPU-minutes."]}}